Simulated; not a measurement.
{"formula": "Sr2LaZn2", "space_group": "P4/mbm", "property": "orbital make-up of the electronic states", "method": {"name": "r²SCAN, with Löwdin's projections of the states", "program": "our DFT code", "known_error": "In our tests on 61 crystals, our DFT code and VASP agreed within 0.05 eV on a centre and 1 point on a share nine times in ten, but another choice of orbitals often changes a share by 10 to 60% of itself, and typically moves a centre by 0.1 eV, or by 0.3 for an early metal's d and 0.7 for a metal's p."}, "notes": ["Our DFT code projects the states on free atoms' orbitals, made orthogonal by Löwdin's method, and our own script averages over energy, so counts and shares are approximate.", "A shell's centre is the mean energy of the middle 80% of its filled states, over all its element's atoms, and its marks are the means around their 10% and 90% points. Its count includes its share of the bonds, so a formally empty shell has one too.", "In our tests against measurement (in arXiv:1505.05245 and arXiv:2007.11150), r²SCAN put the d states of Zn and Cd 1.6 to 3.2 eV too high.", "Energies are from the Fermi level, and states are counted down to −12 eV, or −17 for La 5d and Zn 3d. A shell may have gaps between its marks, so its centre is a mean and needn't be a level. Weight in a distant band can pull a mark far out, and the centre too.", "Densities of states are of both spins, and are converged to about 5%, except beside narrow peaks and in dips. Those at the Fermi level are averaged over about 0.1 eV, so beside a steep edge they take in its tail.", "The rest of the states lies in shells that aren't named, such as most elements' outer s, or in no orbital, as between the atoms. Most metals' empty p shells aren't projected on, so their neighbours' counts and shares take in part of that weight.", "The empty d shell of Sr is projected on for the shares, and not for the counts.", "The d shells of Sr and La are wide enough to take in part of the neighbours' states, so their weight in the filled states and at the Fermi level can be too high.", "The f shell of La is empty in the free atom, so its count is mixed in from other states, and its weight in the filled states and at the Fermi level depends much on the projection."], "values": {"filled_shells": {"La 5d": {"electrons_per_atom": 3.1, "centre_eV": -1.03, "lower_mark_eV": -3.4, "upper_mark_eV": -0.2}, "La 4f": {"electrons_per_atom": 0.1, "centre_eV": -0.62, "lower_mark_eV": -3.6, "upper_mark_eV": -0.1}, "Zn 3d": {"electrons_per_atom": 10.0, "centre_eV": -7.26, "lower_mark_eV": -7.6, "upper_mark_eV": -7.0}}, "states_at_the_fermi_level_per_eV_per_atom": 0.74, "mean_states_per_eV_per_atom_in_ranges_from_the_fermi_level": {"−1.5 to 0 eV": 0.71, "−0.3 to 0 eV": 0.77, "0 to 0.3 eV": 0.99, "0 to 1.5 eV": 1.05}, "shares_at_the_fermi_level_percent": {"Sr 4d": 38, "La 5d": 35, "La 4f": 4, "the rest": 22}, "states_at_the_fermi_level_per_eV_per_atom_of_its_element": {"Sr 4d": 0.69, "La 5d": 1.29, "La 4f": 0.16, "Zn 3d": 0.006}}, "structure": {"cell": {"a": 7.827, "c": 5.311}, "sites": [["Sr", "4g", 0.1729, 0.6729, 0], ["La", "2b", 0, 0, 0.5], ["Zn", "4h", 0.3865, 0.8865, 0.5]], "relaxed_in": "r²SCAN", "starting_structure": "a calculated one from the Alexandria database"}, "ground_state": {"method": "r²SCAN", "program": "our DFT code", "energy_above_hull_meV_per_atom": 100, "magnetic_order": "none"}, "notes_on_the_results": {"notes": ["Within 1.5 eV of the Fermi level the density of states, per eV and atom and averaged over about 0.1 eV, is highest (2.14) at the upper end of that range. Within 1.5 eV of the Fermi level it is lowest (0.20) at −1.30 eV."]}, "run_times": {"this_property": ["Our DFT code, r²SCAN single point with density of states, 2 runs (10 atoms, 175 k-points, 1,053-point k-mesh for the density of states): 27 to 35 s each on 16 vCPUs (Intel Xeon).", "Of these, the runs added for the analysis of the shells (methods run: r²SCAN) used 9.3 vCPU-minutes.", "Of these, the runs added for the analysis of the Fermi level (methods run: r²SCAN) used 7.2 vCPU-minutes.", "A calculation may also rest on runs that weren't added for it."]}}